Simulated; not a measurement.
{"material": "amorphous SiO₂/largely crystalline HfO₂ with an oxide layer of 50% Cs and 50% Gd", "family": "dipole layers between amorphous silica and largely crystalline hafnia", "design": {"dopant": "Gd", "codopant": "Cs", "share": 50}, "added_cations_1e14_per_cm2": {"Cs": 3.63, "Gd": 3.63}, "method": "Learned potentials made this structure. NEP89 quenched the two films, and PET-MAD relaxed them, and then, with every mass set to 25 u, melted the middle of the stack at 5000 K, held it at 3200 K for 4.5 ps, cooled it to 1400 K in 9 ps and then to 100 K, and relaxed it. r²SCAN in VASP at 420 eV (PAW, Γ point, dipole correction) then relaxed it for up to 12 steps, towards 0.12 eV/Å. Atoms tagged 0 stayed where the potentials put them, and those tagged 2 moved as one body. A threshold shift is the vacuum step of a blank, which is the same stack with a layer of HfO₂, less this stack's. The learned potential is poor for open 4f shells, so it melted Y in place of Gd, and only the DFT relaxation tells the two apart. There Gd is trivalent, with its 4f electrons held in the core, so their levels are left out of the gap. Our DFT code has no PAW file of Eu, Gd or Yb with 4f in the core, so VASP calculated these cells. The undoped ones are our DFT code's.", "check_against_measurements": "This method missed its check: for six elements, differences between mean shifts were 0.32 V off, where 0.25 was allowed and predicting no change gives 0.44. That supports a large change's direction, and not its size. The other quantities are unchecked. No measured shift was compared for Cs. Measured with Gd alone, in other stacks: about −0.35 V from a cap of unknown dose, though +0.11 V without the gate's silicon overlayer (Caraveo-Frescas et al., Applied Physics Letters, 2012).", "limits": "There is no silicon channel, gate metal or fixed charge, and the layer was put at the interface by hand. The potentials have no explicit long-range electrostatics. PET-MAD's energies favour large dipoles more than r²SCAN's do, so it probably exaggerates differences between layers. The slab's free faces can set its gap. The melt's height is fixed by an assumed volume for each oxide, which the added thickness mostly repeats.", "note": "This is one small glass. Its step scatters from glass to glass by 0.6 to 1.2 V, depending on the layer, so only the mean of many is a prediction. A state's shares are of its weight inside VASP's PAW spheres, and another division would give other shares.", "zero_of_the_shifts": "The blank only adds HfO₂ to HfO₂, which should shift nothing, yet its vacuum step lies 0.26 ± 0.05 V from that of the stack with no layer, for an unknown cause. So the zero of these shifts is unsure by about that much, and those from the blank were mostly more negative than the measured ones.", "threshold_shift_of_all_cells_V": {"mean": -1.103, "standard_error": 0.09, "cells": 126, "mean_from_the_stack_with_no_layer": -0.842}, "r2SCAN": {"vacuum_step_hafnia_less_silica_eV": -0.89, "slab_gap_eV": 3.879, "highest_filled_state_shares": {"Si": 0.0, "O": 0.9, "Hf": 0.02, "Cs": 0.0, "Gd": 0.08}, "lowest_empty_state_shares": {"Si": 0.0, "O": 0.14, "Hf": 0.85, "Cs": 0.0, "Gd": 0.01}, "threshold_shift_V": -0.715, "largest_force_left_eV_per_angstrom": 0.105, "dopants": {"Cs": {"effective_coordination_number": 5.79, "oxygen_bond_angstrom": 3.095, "share_of_its_oxygens_on_Si": 0.68, "share_of_its_oxygens_on_Hf": 0.36}, "Gd": {"effective_coordination_number": 4.82, "oxygen_bond_angstrom": 2.261, "share_of_its_oxygens_on_Si": 0.5, "share_of_its_oxygens_on_Hf": 0.5}}, "Si_O_Si_bridges": 42, "oxygens_on_one_Si": 12, "O_O_bonds": 0}, "structure_from_the_learned_potentials": {"cell_angstrom": [10.5, 10.5, 30.0], "elements": "Si Si O O Si O O Si O Si Si Si O O O O Si Si O O O O Si O O O O O Si O Si O O O O O Si O Si O Si O O O O O O O O O Si O Si Si Si Si O Si O O O O O Si Si O O O O O O Si O Hf O Hf O O O O O O O O O Hf O Hf Hf O O O O O O Hf Hf O Hf Hf O O O O O O Hf Hf O Hf Hf Hf O O Hf O Hf O O Hf O Hf O O Hf Hf O Hf O O O O O O Hf O O O O Hf O Hf O O O Cs O O O Cs Gd O O O Gd O Gd Cs Gd Cs", "tags": "0110000100011010001011010101101001010110101110000001011100011110110101012221211111212112122112121111211222211121222122222222121122211122112211111111111111111111", "positions_angstrom": [[4.136, 7.156, 6.317], [7.962, 8.792, 13.139], [7.875, 1.843, 10.799], [8.192, 3.64, 8.636], [0.783, 10.255, 5.969], [3.46, 0.611, 9.001], [5.888, 6.121, 8.536], [4.003, 6.5, 11.679], [10.328, 5.417, 7.914], [1.398, 2.364, 6.463], [1.23, 7.497, 5.888], [6.208, 9.844, 15.486], [7.908, 8.031, 11.66], [1.045, 3.868, 6.039], [2.199, 3.347, 9.721], [9.166, 0.664, 8.834], [3.33, 0.616, 7.394], [4.938, 7.411, 8.933], [5.163, 8.706, 16.037], [4.761, 0.127, 6.855], [5.955, 0.915, 12.171], [1.074, 3.957, 17.546], [5.347, 4.935, 7.514], [3.442, 0.574, 11.637], [4.253, 4.158, 8.423], [8.842, 7.792, 14.059], [7.31, 9.97, 7.07], [1.381, 6.63, 9.834], [9.262, 7.266, 11.127], [4.71, 5.647, 6.198], [8.76, 2.255, 9.54], [0.608, 2.029, 7.844], [0.932, 1.259, 5.334], [1.246, 0.955, 10.26], [3.703, 7.352, 7.876], [2.489, 7.086, 12.053], [5.804, 9.42, 7.139], [4.65, 2.628, 10.542], [1.098, 2.622, 18.519], [8.168, 1.87, 6.689], [0.987, 2.321, 9.429], [9.794, 10.191, 6.566], [8.391, 10.33, 12.637], [6.624, 9.094, 14.041], [2.288, 9.085, 10.375], [0.265, 6.257, 5.445], [1.03, 7.616, 7.518], [5.348, 8.243, 6.07], [2.071, 10.156, 6.988], [5.714, 8.797, 8.642], [7.937, 3.423, 7.062], [10.148, 2.888, 10.106], [8.584, 0.428, 7.313], [2.636, 0.14, 10.307], [3.759, 3.812, 9.907], [1.532, 7.785, 10.964], [6.418, 3.913, 6.885], [10.377, 4.962, 6.352], [2.784, 7.264, 5.46], [4.582, 7.431, 10.491], [0.101, 8.182, 11.587], [7.868, 2.262, 13.443], [5.463, 0.733, 15.228], [0.256, 6.779, 8.683], [4.582, 1.739, 11.912], [9.397, 5.819, 11.786], [2.973, 2.084, 6.764], [9.429, 7.319, 9.469], [0.846, 8.879, 5.118], [10.058, 2.223, 18.933], [8.918, 4.305, 6.107], [7.556, 1.22, 12.282], [3.535, 0.338, 24.818], [10.154, 7.336, 23.354], [6.021, 2.086, 23.054], [3.278, 1.87, 20.806], [6.018, 5.585, 23.061], [7.626, 1.045, 19.716], [4.837, 7.36, 21.253], [10.277, 4.5, 14.966], [4.215, 2.625, 13.176], [2.343, 0.23, 20.187], [0.769, 9.084, 23.062], [3.642, 6.218, 18.961], [0.767, 5.587, 23.067], [4.859, 5.519, 20.381], [4.956, 4.147, 15.982], [2.242, 2.087, 24.446], [8.443, 0.855, 17.743], [8.783, 3.835, 24.823], [8.744, 2.091, 22.859], [7.463, 10.146, 16.509], [6.796, 5.903, 19.936], [3.497, 2.093, 22.862], [9.901, 0.366, 21.26], [10.154, 3.836, 23.351], [9.066, 2.179, 20.755], [2.529, 8.96, 17.325], [6.11, 2.456, 19.571], [5.401, 9.165, 20.666], [6.019, 9.085, 23.059], [5.941, 6.573, 17.29], [9.664, 7.253, 20.92], [3.495, 9.084, 22.865], [3.532, 3.835, 24.821], [8.741, 5.585, 22.866], [2.24, 5.585, 24.451], [4.133, 7.699, 17.494], [4.621, 9.244, 18.88], [9.116, 9.168, 20.474], [2.24, 9.084, 24.449], [3.003, 0.058, 18.376], [8.783, 0.338, 24.813], [8.782, 7.336, 24.824], [7.49, 9.084, 24.447], [8.947, 5.084, 18.609], [10.158, 0.336, 23.346], [6.342, 3.834, 24.872], [3.492, 5.585, 22.864], [7.491, 2.087, 24.443], [3.532, 7.335, 24.819], [4.907, 0.336, 23.348], [6.344, 0.338, 24.872], [1.092, 3.834, 24.878], [9.638, 3.924, 16.689], [7.489, 5.584, 24.449], [4.316, 1.623, 18.998], [8.691, 5.424, 20.609], [1.094, 0.337, 24.872], [1.092, 7.338, 24.882], [6.341, 7.336, 24.875], [2.009, 3.04, 19.8], [1.795, 1.469, 17.613], [7.234, 8.859, 20.312], [4.904, 3.835, 23.347], [8.744, 9.082, 22.864], [9.446, 9.8, 18.619], [7.179, 2.742, 17.871], [0.77, 2.088, 23.059], [4.904, 7.334, 23.348], [4.984, 0.554, 21.25], [6.953, 5.009, 17.895], [9.989, 3.936, 21.218], [5.237, 4.201, 18.757], [4.689, 6.618, 13.078], [0.088, 1.153, 14.0], [7.986, 4.983, 16.169], [3.358, 6.365, 16.199], [4.695, 3.588, 21.135], [3.201, 9.282, 14.02], [8.645, 5.506, 13.824], [9.374, 1.996, 16.385], [3.797, 5.041, 10.963], [6.659, 4.847, 13.846], [5.43, 6.121, 15.039], [7.506, 3.509, 20.655], [3.402, 4.553, 17.384], [10.349, 7.63, 16.816], [5.948, 2.807, 14.549], [1.632, 4.308, 12.832]]}, "structure_after_r2SCAN": {"cell_angstrom": [10.5, 10.5, 30.0], "elements": "Si Si O O Si O O Si O Si Si Si O O O O Si Si O O O O Si O O O O O Si O Si O O O O O Si O Si O Si O O O O O O O O O Si O Si Si Si Si O Si O O O O O Si Si O O O O O O Si O Hf O Hf O O O O O O O O O Hf O Hf Hf O O O O O O Hf Hf O Hf Hf O O O O O O Hf Hf O Hf Hf Hf O O Hf O Hf O O Hf O Hf O O Hf Hf O Hf O O O O O O Hf O O O O Hf O Hf O O O Cs O O O Cs Gd O O O Gd O Gd Cs Gd Cs", "tags": "0110000100011010001011010101101001010110101110000001011100011110110101012221211111212112122112121111211222211121222122222222121122211122112211111111111111111111", "positions_angstrom": [[4.136, 7.156, 6.317], [7.966, 8.803, 13.115], [7.868, 1.866, 10.8], [8.192, 3.64, 8.636], [0.783, 10.255, 5.969], [3.46, 0.611, 9.001], [5.888, 6.121, 8.536], [4.005, 6.503, 11.689], [10.328, 5.417, 7.914], [1.398, 2.364, 6.463], [1.23, 7.497, 5.888], [6.213, 9.813, 15.496], [7.897, 8.05, 11.632], [1.045, 3.868, 6.039], [2.197, 3.36, 9.709], [9.166, 0.664, 8.834], [3.33, 0.616, 7.394], [4.938, 7.411, 8.933], [5.215, 8.627, 16.028], [4.761, 0.127, 6.855], [5.967, 0.987, 12.222], [1.037, 3.925, 17.49], [5.347, 4.935, 7.514], [3.474, 0.511, 11.628], [4.253, 4.158, 8.423], [8.856, 7.789, 14.014], [7.31, 9.97, 7.07], [1.375, 6.608, 9.835], [9.246, 7.28, 11.1], [4.71, 5.647, 6.198], [8.757, 2.258, 9.54], [0.608, 2.029, 7.844], [0.932, 1.259, 5.334], [1.264, 0.968, 10.267], [3.703, 7.352, 7.876], [2.487, 7.085, 12.045], [5.804, 9.42, 7.139], [4.623, 2.614, 10.551], [1.16, 2.6, 18.464], [8.168, 1.87, 6.689], [0.99, 2.326, 9.428], [9.794, 10.191, 6.566], [8.392, 10.34, 12.608], [6.644, 9.12, 14.031], [2.263, 9.072, 10.339], [0.265, 6.257, 5.445], [1.03, 7.616, 7.518], [5.348, 8.243, 6.07], [2.071, 10.156, 6.988], [5.714, 8.797, 8.642], [7.937, 3.423, 7.062], [10.15, 2.889, 10.103], [8.584, 0.428, 7.313], [2.638, 0.121, 10.301], [3.759, 3.816, 9.912], [1.526, 7.775, 10.956], [6.418, 3.913, 6.885], [10.377, 4.962, 6.352], [2.784, 7.264, 5.46], [4.579, 7.424, 10.487], [0.096, 8.171, 11.582], [7.926, 2.274, 13.459], [5.407, 0.681, 15.29], [0.256, 6.779, 8.683], [4.554, 1.727, 11.923], [9.367, 5.815, 11.716], [2.973, 2.084, 6.764], [9.434, 7.357, 9.444], [0.846, 8.879, 5.118], [10.157, 2.14, 18.938], [8.918, 4.305, 6.107], [7.583, 1.246, 12.29], [3.576, 0.293, 24.76], [10.196, 7.291, 23.297], [6.062, 2.041, 22.997], [3.36, 1.875, 20.751], [6.06, 5.54, 23.004], [7.679, 1.042, 19.664], [4.915, 7.322, 21.217], [10.26, 4.391, 14.954], [4.127, 2.596, 13.183], [2.402, 0.275, 20.106], [0.811, 9.039, 23.004], [3.702, 6.207, 18.982], [0.808, 5.542, 23.01], [4.934, 5.493, 20.374], [4.974, 4.131, 15.985], [2.283, 2.042, 24.389], [8.504, 0.797, 17.736], [8.824, 3.79, 24.765], [8.785, 2.046, 22.801], [7.483, 10.136, 16.494], [6.88, 5.88, 19.951], [3.538, 2.048, 22.805], [9.934, 0.318, 21.22], [10.196, 3.791, 23.294], [9.125, 2.132, 20.722], [2.596, 8.972, 17.308], [6.203, 2.464, 19.521], [5.459, 9.132, 20.653], [6.061, 9.04, 23.001], [5.95, 6.564, 17.35], [9.716, 7.209, 20.897], [3.536, 9.039, 22.808], [3.574, 3.79, 24.763], [8.782, 5.54, 22.808], [2.282, 5.54, 24.393], [4.16, 7.673, 17.527], [4.666, 9.219, 18.878], [9.173, 9.114, 20.453], [2.282, 9.039, 24.392], [3.111, 0.077, 18.326], [8.825, 0.293, 24.755], [8.823, 7.291, 24.767], [7.531, 9.039, 24.389], [9.018, 5.062, 18.58], [10.199, 0.291, 23.288], [6.383, 3.79, 24.814], [3.533, 5.54, 22.807], [7.533, 2.042, 24.385], [3.573, 7.29, 24.762], [4.949, 0.291, 23.29], [6.386, 0.293, 24.815], [1.133, 3.789, 24.821], [9.607, 3.863, 16.676], [7.531, 5.539, 24.392], [4.424, 1.609, 18.966], [8.766, 5.378, 20.577], [1.136, 0.292, 24.815], [1.133, 7.293, 24.824], [6.383, 7.291, 24.817], [2.143, 3.069, 19.682], [1.909, 1.483, 17.547], [7.29, 8.867, 20.274], [4.945, 3.79, 23.289], [8.785, 9.037, 22.806], [9.487, 9.746, 18.594], [7.298, 2.782, 17.837], [0.811, 2.043, 23.001], [4.946, 7.289, 23.291], [5.015, 0.509, 21.214], [7.015, 5.036, 17.903], [10.051, 3.877, 21.18], [5.324, 4.203, 18.75], [4.695, 6.648, 13.082], [0.135, 1.089, 14.054], [7.996, 5.013, 16.151], [3.372, 6.359, 16.236], [4.773, 3.548, 21.097], [3.169, 9.244, 14.099], [8.647, 5.442, 13.791], [9.451, 1.914, 16.399], [3.804, 5.036, 10.979], [6.636, 4.813, 13.807], [5.462, 6.133, 15.063], [7.585, 3.49, 20.616], [3.411, 4.515, 17.418], [10.457, 7.594, 16.768], [5.914, 2.772, 14.541], [1.504, 4.277, 12.705]]}, "run_times": ["melt and quench of 2 cells with the learned potential PET-MAD, 64 runs (160 atoms): 2,176 to 5,678 s each on 4 vCPUs (AMD EPYC, Intel Xeon).", "r²SCAN relaxation in VASP, 126 runs (160 atoms): 1,190 to 7,216 s each on 16 vCPUs (AMD EPYC, Intel Xeon).", "HSE06 single point in VASP, 4 runs (160 atoms): 1,273 to 1,780 s each on 16 vCPUs (AMD EPYC, Intel Xeon)."]}